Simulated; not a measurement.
{"formula": "Ti3O3N2", "space_group": "Cmcm", "property": "point defect", "of": {"defect": "N vacancy"}, "method": {"name": "r²SCAN supercell at one k-point, searched from several starting structures in PBEsol, corrected for its size, and set against HSE06's band edges", "program": "VASP 6.6.1, with our DFT code for the band edges and the permittivity, and pydefect 0.10.1 for the correction", "known_error": "Seven anion vacancies' levels were 0.6 eV from measured ones on average; formation energies were 0.5 eV off for Schottky and Frenkel pairs, nearly all in halides, and a like calculation of neutral oxygen vacancies was 0.8 eV off."}, "notes": ["Charges from +3 to +1 were calculated, in a supercell of 80 atoms whose images lie 9.7 Å apart. There, at one mean-value k-point, away from Γ, VASP relaxed five defect structures with PBEsol, and then, with r²SCAN, the best at each charge that the defect held. A relaxation stops, often at its first step in the second functional, once it is predicted to gain under 4 meV more in the first or 8 meV in the second, and that gain is counted. One that runs out of steps may have up to 50 meV left. The size correction (after Kumagai and Oba) uses a static permittivity of 22 to 58 by axis.", "In such a compound of Ti, HSE06's gap may be too wide as well as too narrow, and the levels' depths err with it. The edges' error also passes into the formation energies of charged states, and of those with a shallow or localised carrier.", "The remaining notes are on the crystal's structure and ground state.", "The gap in r²SCAN is typically 20 to 30% too narrow, by our tests."], "caution": "Some of these results are doubtful; see the notes after them.", "structure": {"cell": {"a": 3.814, "b": 9.749, "c": 9.833}, "sites": [["Ti", "4c", 0, 0.1992, 0.25], ["Ti", "8f", 0, 0.1433, 0.5528], ["O", "4c", 0, 0.7511, 0.25], ["O", "8f", 0, 0.0449, 0.118], ["N", "8f", 0, 0.3071, 0.0772]], "relaxed_in": "r²SCAN", "starting_structure": "a calculated one from the Materials Project"}, "values": {"host_band_gap_eV": 2.73, "stable_charges": [3, 1], "further_charges_may_be_stable": true, "transition_levels": [{"charges": "+3/+1", "above_valence_band_eV": 1.92, "below_conduction_band_eV": 0.81}], "formation_energy_with_fermi_level_at_valence_band_top_eV": {"+3": -3.62, "+2": -1.69, "+1": 0.23}, "formation_energy_with_fermi_level_in_mid_gap_eV": 0.48, "growth_for_these_energies": {"chemical_potentials_from_elements_at_0_K_eV": {"N": 0.0}, "in_equilibrium_with": ["the phases into which the crystal would decompose, in its place", "solid Ti₈N₉ from our own calculations", "solid TiO₂ from the Materials Project"]}, "capture_of_a_carrier": {"charge_before": 1, "captures": "hole", "zero_phonon_line_eV": 1.92, "relaxation_energy_eV": 0.62, "mean_phonon_energy_meV": 65, "huang_rhys_factor": 9.5, "classical_barrier_to_nonradiative_capture_eV": 0.68, "emission_peak_if_radiative_eV": 1.3, "emission_width_at_300_K_eV": 0.51}}, "ground_state": {"method": "r²SCAN", "program": "our DFT code", "energy_above_hull_meV_per_atom": 14, "magnetic_order": "none"}, "notes_on_the_results": {"notes": ["Aligned by the mean electrostatic potential, HSE06's valence-band top lies 0.39 eV below r²SCAN's, and its conduction-band bottom 0.50 eV above r²SCAN's, whose gap is 1.85 eV with the supercell's settings. Unless it is said below, a deep level stays put while those edges move, so its depth changes by that edge's shift.", "The level (+3/+1) takes more than one electron at once, but there the charge +2 lies 0.00 eV higher, so near that a negative U isn't shown. It isn't known whether the defect can turn negative.", "At a charge of +3, its 4 nearest Ti (at first 1.98 to 2.05 Å away) move about 0.25 Å outwards. At a charge of +1, its 4 nearest Ti (at first 1.98 to 2.05 Å away) move about 0.1 Å outwards.", "By these energies the crystal can't form from N₂ and O₂ at 1000 K and 1 bar (−1.03 eV for N and −1.10 eV for O), so, of the growths that its competing phases allow, the one that needs the least of those gases is taken, whether or not it is the best. These energies put the crystal 13 meV per atom above its competing phases of other formulas, which is within the functional's error, so it is taken as level with them, which narrows the chemical potentials' range or fixes them.", "At a charge of +1 the defect can capture a hole from the valence-band top, which frees 1.92 eV. The atoms then move, by 1.2 amu^½ Å in mass-weighted distance, and give 0.62 eV to phonons, so the emission peaks at 1.30 eV. Of that relaxation, 0.22 eV is the correction for the cell's size, mostly for the ions' polarisation beyond it. The motion and its forces are only those within the cell. By the forces that set off that motion, the phonons' mean energy is 65 meV, and so the Huang–Rhys factor is 9.5. That makes the band 0.47 eV wide at half its height in the cold, and 0.51 eV at 300 K. The two states' parabolas cross 0.68 eV up, which is the classical barrier to capture without light. Any error in HSE06's gap passes into these energies. This capture is at the level (+2/+1), 1.92 eV above the valence-band top and 0.81 eV below the conduction-band bottom. That isn't among the levels above, since the state at a charge of +2 misses being stable by 0.00 eV where it comes nearest. In that state, with one unpaired electron and 67% of the atoms' spin on four Ti, its 4 nearest Ti (at first 1.98 to 2.05 Å away) move about 0.15 Å outwards. Stiff modes rule the phonons' mean energy, so the Huang–Rhys factor is a lower bound. In our tests in GaN, this method's emission peaks were 0.15 to 0.9 eV too low.", "These further numbers aren't settled. With a calculated band mass of 1 free-electron masses, a hydrogen-like model would bind the electron at a charge of 0 by roughly 0.011 eV.", "With the Fermi level at the valence-band top, O on N's site and a distant vacancy of O together cost 0.7 eV less, so there this vacancy may turn into such a pair. No charge more negative than +1 was calculated. The defect may rearrange again to take more carriers, so which of those are stable isn't known.", "These numbers aren't settled, and are only for information. With the Fermi level at the valence-band top, the formation energy came out at 2.95 eV or less at a charge of 0. A bound isn't a run's energy, but that of the next charge with a weakly bound carrier added.", "With the Fermi level less than 1.21 eV above the valence-band top its energy is below zero, so it would form until it had pushed the Fermi level back.", "Another form of this crystal is 4 meV per atom lower, so this one may be unstable to a distortion that this supercell can't hold."]}, "run_times": {"this_property": ["Our DFT code, r²SCAN single point (16 atoms, 48 k-points): 15 s on 4 vCPUs (Intel Xeon).", "Our DFT code, HSE06 single point with band energies (16 atoms, 81 k-points, bands at 3 k-points): 98 s on 16 vCPUs (AMD EPYC).", "Our DFT code, r²SCAN single point with band energies (16 atoms, 108 k-points, bands at 4 k-points): 11 s on 4 vCPUs (AMD EPYC).", "Our DFT code, r²SCAN DFPT Γ-point phonons, permittivity and Born charges with their ground state (16 atoms, 80 k-points, further k-points of its own for the field's response): 36 s on 16 vCPUs (AMD EPYC).", "pydefect, finite-size charge corrections, 10 runs: 2 to 4 s each on 4 vCPUs (AMD EPYC), summing to 28 s.", "Its runs, timed or not, include those on the perfect crystal, and any on an element, but not those behind its hull of competing phases."]}}